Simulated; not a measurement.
{"formula": "Mg4CdS5", "space_group": "I-4m2", "property": "point defect", "of": {"defect": "Al on Mg's site", "site": ["Mg", "4e", 0, 0, 0.3974]}, "method": {"name": "HSE06 supercell at one k-point, with the atoms held where r²SCAN left them after a search in PBEsol, and corrected for its size", "program": "VASP 6.6.1, with our DFT code for the band gap and the permittivities, and pydefect 0.10.1 for the correction", "known_error": "Twenty donors' levels were 0.13 eV from measured ones on average, but the eight deeper than 0.1 eV were 0.3 off and the worst 1.2."}, "notes": ["Only the nearest neighbours are listed, so longer bonds may be left out.", "The remaining notes are on the crystal's structure and ground state.", "The gap in r²SCAN is typically 20 to 30% too narrow, by our tests."], "caution": "Some of these results are doubtful; see the notes after them.", "values": {"host_band_gap_eV": 3.74, "stable_charges": [1, 0], "transition_levels": [{"charges": "+1/0", "above_valence_band_eV": 3.65, "below_conduction_band_eV": 0.09, "kind": "shallow donor"}]}, "structure": {"cell": {"a": 4.037, "c": 28.479}, "sites": [["Mg", "4e", 0, 0, 0.2009], ["Mg", "4e", 0, 0, 0.3974], ["Cd", "2a", 0, 0, 0], ["S", "2c", 0, 0.5, 0.25], ["S", "4f", 0, 0.5, 0.054], ["S", "4f", 0, 0.5, 0.6518]], "relaxed_in": "r²SCAN", "starting_structure": "a calculated one, made by putting other elements into a structure from the Materials Project or the Crystallography Open Database and relaxing it with the learned potential PET-OMat"}, "ground_state": {"method": "r²SCAN", "program": "our DFT code", "energy_above_hull_meV_per_atom": 27, "magnetic_order": "none"}, "notes_on_the_results": {"notes": ["Charges from +1 to −1 were calculated, in a supercell of 90 atoms whose images lie 12.1 Å apart. There, at one mean-value k-point, away from Γ, VASP relaxed 13 defect structures with PBEsol, and then, with r²SCAN, the best at each charge that the defect held. A relaxation stops, often at its first step in the second functional, once it is predicted to gain under 4 meV more in the first or 8 meV in the second, and that gain is counted. One that runs out of steps may have up to 50 meV left. The size correction (after Kumagai and Oba) uses a static permittivity of 6.7 to 6.8 by axis. Of two sites it is on the one that is lowest at a charge of +1, by 0.05 eV in PBEsol. Its other charges were started only there, and on another site its levels may differ.", "VASP then ran HSE06 on two of the defect's structures and on the perfect cell, with the atoms held. Those are the states that were stable in r²SCAN or might become so, and the hybrid hasn't tested any other charge. The valence-band top is the perfect cell's highest level, moved by r²SCAN's step from its k-point to the true top, and the gap of 3.7 eV is HSE06's by our DFT code.", "As the Fermi level rises through the gap, the defect's charge goes from +1 to 0. (+1/0) is shallow: no deeper state of its electron was found, and a hydrogen-like model with a calculated band mass of 0.29 free-electron masses binds it by roughly 0.088 eV. No negative state was found to be stable in the gap.", "Counting from the valence-band top, the study from r²SCAN's energies, in the same gap, has (+1/0) shallow, about 0.088 eV from the conduction-band bottom by a hydrogen-like model.", "At a charge of +1, it has 4 S at 2.29 Å, where Mg had 4 S at 2.45 Å.", "In HSE06 some of the charge is in a band at a charge of 0, so that state is left out.", "These further numbers aren't settled. A state at a charge of 0 isn't counted, since some of the charge is in a band. If it is counted, then by HSE06's own states, at +1 and 0, (+1/0) lies 0.13 eV inside the conduction band. The energy of so spread an electron depends on the cell. At its one k-point, the perfect crystal's lowest empty level lies 0.50 eV above the conduction-band bottom, and the electron gains up to 0.06 eV by exchange with itself.", "A shallow level's depth isn't the hybrid's own, since the model takes its mass and permittivity from the study in r²SCAN. HSE06 often makes so wide a gap too narrow, by a few tenths of an eV or, in the widest, by over 2 eV, so levels may lie further from one edge or both than is given, and one just inside the true gap may be missed.", "The remaining notes are on the crystal's structure and ground state.", "Another structure of this formula, one from Alexandria in space group P3m1, lies 6 meV per atom below the crystal."]}, "run_times": {"this_property": ["Our DFT code, r²SCAN single point (10 atoms, 49 k-points): 7 s on 4 vCPUs (AMD EPYC).", "Our DFT code, HSE06 single point (10 atoms, 25 k-points): 17 s on 16 vCPUs (AMD EPYC).", "Our DFT code, r²SCAN single point with band energies (10 atoms, 81 k-points, bands at 4 k-points): 8 s on 4 vCPUs (AMD EPYC).", "Our DFT code, r²SCAN DFPT Γ-point phonons, permittivity and Born charges with their ground state (10 atoms, 49 k-points, further k-points of its own for the field's response): 24 s on 16 vCPUs (AMD EPYC).", "pydefect, finite-size charge corrections, 15 runs: 3 to 4 s each on 4 vCPUs (AMD EPYC), summing to 49 s.", "Its runs, timed or not, include those on the perfect crystal, and the semilocal search for the defect's structures."]}}